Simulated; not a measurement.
{"fragment": "SiH4", "formula": "SiH4", "covered_by": "PF3*, 2 in the cell, or 1.7 a nm²", "face": "NiSi₂(111)", "about": "Part of a network of reactions for the thermal atomic layer deposition of NiSi2 on itself. The slab was cut from the crystal at rev-vdW-DF2's lattice (a = 5.437 Å), and is 10.9 Å thick, with its lowest 50% of atoms held and Si outermost. In rev-vdW-DF2 it had the lowest surface energy of 18 endings of 9 low-index faces that aren't polar, each in its smallest cell, at chemical potentials midway between those of the film's equilibria with its two neighbouring solids. In rev-vdW-DF2's tests of this slab with Cl, CO and an adatom, a finer k-mesh than the energies' moved an energy of adsorption by up to 0.02 eV (2.5%), a wider cell (where the site was the same) by 0.009 eV (1.1%), and more held layers by 0.01 eV (1.2%), where the percentages are of those energies' mean size.", "method": "Plane-wave PAW DFT in our DFT code. rev-vdW-DF2 made the structures and vibrations, from starts that learned potentials proposed, and r²SCAN+rVV10, optB88-vdW and RPBE are single points on those structures. optB88-vdW is close kin to rev-vdW-DF2, so their agreement shows little. RPBE has no dispersion, so it binds large fragments too weakly, to the slab and to each other. A star marks what is adsorbed. Energies are electronic, with no zero-point energy unless they say so. PET-MAD ran with D3 dispersion. The slab is Ni36Si72, with its lowest 54 atoms held, in a cell of 1.15 nm² by 30 Å, with a dipole correction. Its k-mesh is 2×2 shifted for structures and 3×3 shifted for energies, which are extrapolated from a Gaussian smearing of 0.2 eV. Each energy had a search for lower electronic states. rev-vdW-DF2's also tested for a magnet, and the other methods have spin only where it found one. In a bond or a structure the slab's atoms are marked (s) and the layer's (l), and z is from the slab's highest atom under the layer alone. Atoms count as bonded within 1.22 times the sum of their covalent radii plus 0.1 Å, and hollows of different stacking aren't told apart. Wavenumbers are with the slab held still, so by the reduced mass the stretch of a bond to one of its atoms is too low, by up to about half where that atom is much the lighter. The layer is held still too, so the stretch of a heavy atom's bond to one of its light atoms can be several times too low. The layer's copies are spectators, and whatever the equation names is added to them. Every structure has that same count, which stay whole on the slab but are arranged anew, and its energy is taken against the layer alone, as its own search arranged it, which needn't be the lowest way. What is added can squeeze the spectators into the rest of a small cell, which can cost more than on a wide face at this coverage. Only a metal atom that is added, bare or in a complex, may bond to spectators, and not if one of its ligands is their like. Any other bond to one counts as another species, and so as another step. Whether such a layer would form, or last at a process's temperature, isn't tested here.", "the_layer_alone_in_rev-vdW-DF2": {"copies_by_their_bonds": {"P to 1 Si": 2}}, "known_errors": ["Against 9 binding energies of H, O and small molecules on Ru, Rh and Ir, derived from measurements, the mean absolute error was 0.33 eV (29% of the mean size) in rev-vdW-DF2, 0.49 (43%) in r²SCAN+rVV10, 0.33 (29%) in optB88-vdW and 0.29 (25%) in RPBE. In rev-vdW-DF2, all of them were too strong. RPBE's error is mostly that of NH₃ and two alkanes, which it binds too weakly or not at all. In rev-vdW-DF2, 7 differences between them of over 0.2 eV (0.61 on average) were 25% off, and 100% had the right sign. So rev-vdW-DF2 missed our pass mark (0.2 eV and 25%, with differences under 50% off and 85% right in sign). Trends between faces are barely tested. No measured case had a halogen, a precursor or a large ligand, or was on Mo or a compound.", "That check is of clean faces. Among spectators only two values were checked, water's binding among O on Ru and CO's barrier to burning among O on Rh (with 0.44 of a layer, against the measured 0.5), and the mean absolute error was 0.18 eV (20% of the mean size) in rev-vdW-DF2, 0.33 (37%) in r²SCAN+rVV10, 0.18 (21%) in optB88-vdW and 0.27 (30%) in RPBE. These are too few for a pass.", "A lower arrangement may exist. A fragment that is no step's reactant has seldom had such a start.", "Of 161 random states and tops on covered faces, a search twice as long from another seed found one lower by over 0.1 eV for 29 (18%), by 1.12 eV at most, and only a higher one for 25. It found one for 1 of the 2 that had none.", "In 14 random cases with no spin in the narrower cells, VASP's r²SCAN+rVV10 gave the saddles' heights over their two ends within 0.008 eV of this program's on average (1.0% of their mean size), and 0.04 eV at worst."], "search": "The learned potential PET-MAD relaxed 56 starts, and then 32 changes to the lowest. The starts brought the free molecule down onto the layer or into a hole in it, or took its poses from the clean face, so a lower form may lie behind a barrier. Another learned potential relaxed the lowest again. DFT relaxed 5 of the proposed structures.", "reaction": "SiH4(g) → SiH4*", "its_energy_eV": {"covered": {"rev-vdW-DF2": -0.24, "r²SCAN+rVV10": -0.23, "optB88-vdW": -0.31, "RPBE": 0.1, "range": "0.41 eV, 186% of their mean size (0.08 eV without RPBE)", "signs": "differ, but only by RPBE's"}, "clean": {"rev-vdW-DF2": -0.21, "r²SCAN+rVV10": -0.2, "optB88-vdW": -0.26, "RPBE": 0.09}}, "rise_from_the_clean_face_eV": {"rev-vdW-DF2": -0.03, "r²SCAN+rVV10": -0.02, "optB88-vdW": -0.05, "RPBE": 0.01, "range": "0.06 eV, of values near zero (0.03 eV without RPBE)", "signs": "too near zero to tell"}, "in_rev-vdW-DF2": {"bonded": "it lies clear of the slab", "bonded_on_the_clean_face": "no bond to the slab", "bonds_to_the_slab_Å": "none, and the nearest contact is 3.19 Å", "own_bonds_Å": {"Si1–H2": 1.49, "Si1–H3": 1.49, "Si1–H4": 1.49, "Si1–H5": 1.49}, "bader_charge_e": -0.02, "bader_charges_e": {"Si1": 2.61, "H2": -0.66, "H3": -0.66, "H4": -0.65, "H5": -0.66}, "work_function_eV": {"the_layer_alone": 4.33, "with_it": 4.35}, "wavenumbers_cm-1": "41 44 61 93 108 136 868 875 882 936 942 2148 2164 2170 2176", "to_the_nearest_spectators_Å": ["H4–F(l) 2.96", "Si1–F(l) 3.91"], "structure_Å": "Si1 0.00 0.00 3.51; H2 1.07 0.24 2.49; H3 -0.74 -1.25 3.17; H4 -0.94 1.16 3.52; H5 0.62 -0.14 4.85; F(l) -0.44 4.01 2.93; F(l) -3.84 0.53 2.98"}, "run_times": ["a search for a fragment's layers with the learned potential PET-MAD (144 atoms): 3,262 s on 16 vCPUs (AMD EPYC).", "anneals by molecular dynamics, and relaxations with a learned potential, and not DFT (116 atoms): 118 s on one shared H100.", "relaxations with a learned potential, and not DFT, 2 runs (116 to 121 atoms): 2 to 3 s each on one shared H100.", "rev-vdW-DF2 relaxation of a slab in our DFT code, 9 runs (116 to 121 atoms): 98 to 625 s each on 16 vCPUs (AMD EPYC, Intel Xeon).", "rev-vdW-DF2 single point on a slab in our DFT code, with a search for lower electronic states, 4 runs (116 to 121 atoms): 29 to 521 s each on 16 vCPUs (AMD EPYC, Intel Xeon).", "a search for a fragment's poses with the learned potential PET-MAD (113 atoms): 165 s on 16 vCPUs (AMD EPYC).", "a search for a fragment's poses among spectators with the learned potential PET-MAD (121 atoms): 422 s on 16 vCPUs (AMD EPYC).", "r²SCAN+rVV10 single point on a slab in our DFT code, with a search for lower electronic states, 2 runs (116 to 121 atoms): 179 to 598 s each on 16 vCPUs (AMD EPYC, Intel Xeon).", "optB88-vdW single point on a slab in our DFT code, with a search for lower electronic states, 2 runs (116 to 121 atoms): 61 to 109 s each on 16 vCPUs (AMD EPYC, Intel Xeon).", "RPBE single point on a slab in our DFT code, with a search for lower electronic states, 2 runs (116 to 121 atoms): 44 to 116 s each on 16 vCPUs (AMD EPYC, Intel Xeon).", "rev-vdW-DF2 force constants of an adsorbate by finite differences in our DFT code (121 atoms): 1,257 s on 16 vCPUs (Intel Xeon)."]}